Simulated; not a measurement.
{"formula": "CaLaPTe", "space_group": "R3m", "property": "large polarons", "method": {"name": "r²SCAN+rVV10, by Fröhlich's model and Feynman's solution of it, from the band masses, the Born charges and the vibrations at Γ, with the response to a field in r²SCAN", "program": "dft", "known_error": "In our tests on six simple semiconductors and halides, the electrons' coupling lay within 20% of the value that follows from measurements in five (listed by Devreese, arXiv:cond-mat/0004497) and was half of it in CuCl (whose measured phonon we took from memory), and holes, edges of d or f bands and compounds of Pb, Bi or Po weren't tested."}, "notes": ["Spin–orbit coupling is left out. Where an edge is made of the levels of Te, other than s levels, it can change that carrier's mass severalfold, and the other values change with the mass.", "Masses are in electron masses, at the polar phonons' energy from each band edge, and α is the Fröhlich coupling. The model leaves out short-range forces, which can trap a carrier whatever its α.", "Here k is in the reciprocal vectors of the cell that is given.", "The remaining notes are on the crystal's structure and ground state.", "Without spin–orbit coupling, a narrow gap in r²SCAN+rVV10 of a compound of Sb, Te, Hg or Tl can be too wide as well as too narrow.", "With spin–orbit coupling a gap in r²SCAN+rVV10 is usually too narrow, so it needn't be nearer the real one than the gap without."], "caution": "Some of these results are doubtful; see the notes after them.", "values": {"electron_frohlich_coupling": 0.901, "electron_polaron_binding_meV": 28, "electron_polaron_mass_m_e": 0.47, "hole_frohlich_coupling": 0.926, "hole_polaron_binding_meV": 28, "hole_polaron_mass_m_e": 0.59, "mean_longitudinal_polar_phonon_meV": 30}, "structure": {"cell": {"a": 4.367, "c": 21.616}, "sites": [["Ca", "3a", 0, 0, 0], ["La", "3a", 0, 0, 0.4789], ["P", "3a", 0, 0, 0.7426], ["Te", "3a", 0, 0, 0.2436]], "relaxed_in": "r²SCAN+rVV10", "starting_structure": "a calculated one from the Alexandria database"}, "ground_state": {"method": "r²SCAN+rVV10", "program": "dft", "energy_above_hull_meV_per_atom": 57, "magnetic_order": "none"}, "notes_on_the_results": {"notes": ["ε∞ is 8.33 and ε₀ is 17.4, and 1/ε∞ − 1/ε₀, as a mean over directions, is 0.0625. The longitudinal polar modes that screen most lie between 17 and 36 meV.", "Electrons, at the zone-boundary point k = (0, 0.5, 1): the conductivity mass is 0.39, and α uses ⟨√m⟩² = 0.45. Summed over the polar modes, α is 0.90, and with a mean phonon of 30 meV the length √(ħ/2mω) is 16.7 Å. The polaron is bound by 27.7 meV, and its mass is 0.47. With the band's anisotropy, the coupling is taken to add to the polaron's mass as α = 1.06 would in a round band. By direction and band, the masses run from about 0.28 to 1.9 or more, so one mass stands for them only roughly.", "Holes, at Γ: the conductivity mass is 0.50, and α uses ⟨√m⟩² = 0.48, over 2 bands. Summed over the polar modes, α is 0.93, and with a mean phonon of 30 meV the length √(ħ/2mω) is 16.2 Å. The polaron is bound by 28.5 meV, and its mass is 0.59. By direction and band, the masses run from about 0.25 to 0.80 or more, so one mass stands for them only roughly.", "With so narrow a calculated gap, ε∞ and a light band's mass can be far off, and the polarons' values with them."]}, "run_times": {"this_property": ["r²SCAN+rVV10 finite-difference Γ-point phonons with their ground state (4 atoms, 108 k-points): 23 s on 4 vCPUs (AMD EPYC).", "r²SCAN DFPT permittivity and Born charges with their ground state (4 atoms, 108 k-points, 256-point k-mesh for the density and further k-points of its own for the field's response): 35 s on 4 vCPUs (AMD EPYC).", "r²SCAN+rVV10 single point with band energies, 2 runs (4 atoms, 108 k-points): 4 s (bands at 98 k-points) and 5 s (bands at 56 k-points) on 4 vCPUs (AMD EPYC).", "Together these used 4.5 vCPU-minutes."]}}